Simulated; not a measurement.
{"formula": "PuTaO4", "space_group": "P2/c", "property": "magnetic ground state among collinear orders", "method": {"name": "r²SCAN", "program": "dft", "known_error": "On compounds of Ce, Yb and the actinides in our tests, it told rightly whether a magnet has a net moment or is an antiferromagnet in 29 of 41, and gave moments to 30 of 43 that have no magnetic order."}, "notes": ["The moments are spins alone, and a site's is that within a sphere whose radius is about 0.4 of its atom's shortest bond.", "The values with spin–orbit coupling rest on a further run, with no atom moved and the spins started along c. All the others leave it out. A small change in an actinide's spin doesn't show that the coupling matters little.", "A partly filled 5f shell has several states in r²SCAN, and a calculation can end in one that is up to 0.1 eV per atom above the lowest, with another gap and another ranking of the magnetic orders.", "The moments on plutonium are the spins alone, without the orbital moment, which opposes the spin and is usually as large or larger. The real moments on plutonium, and their order, may be quite different, or they may vanish. With five 5f electrons plutonium's real moment is about 1 μB at most, and with six it is zero, so a larger spin here doesn't mean a larger real moment.", "r²SCAN puts the filled 5f levels of plutonium too high and the empty ones too low, so the real gap may be much wider than r²SCAN's, as it was by 1.5 to 2 eV in our tests of three dioxides.", "With spin–orbit coupling a gap in r²SCAN is usually too narrow, so it needn't be nearer the real one than the gap without."], "caution": "Some of these results are doubtful; see the notes after them.", "values": {"magnetic_order": "antiferromagnetic", "kind_of_order_is_decided_in_this_method": true, "net_moment_μB_per_formula_unit": 0.0, "site_moments_μB": {"Pu": [4.39, -4.39]}, "with_spin_orbit": {"sizes_of_spin_moments_μB": {"Pu": 4.23}}, "without_it_on_the_same_k_points": {"sizes_of_spin_moments_μB": {"Pu": 4.39}}, "list_of_orders": [{"order": "the ground state's order (spins opposed in all of the Pu–Pu pairs at 3.73 Å, all at 4.06 Å and none at 5.24 Å)", "energy_meV_per_magnetic_atom": -8.1}, {"order": "spins opposed in all of the Pu–Pu pairs at 3.73 Å, all at 4.06 Å and all at 5.24 Å", "energy_meV_per_magnetic_atom": -7.4}, {"order": "spins opposed in all of the Pu–Pu pairs at 3.73 Å, none at 4.06 Å and none at 5.24 Å", "energy_meV_per_magnetic_atom": -5.2}, {"order": "spins opposed in all of the Pu–Pu pairs at 3.73 Å, none at 4.06 Å and all at 5.24 Å", "energy_meV_per_magnetic_atom": -5.1}, {"order": "parallel spins", "energy_meV_per_magnetic_atom": 0}]}, "structure": {"cell": {"a": 5.242, "b": 5.599, "c": 5.412, "beta": 96.66}, "sites": [["Pu", "2e", 0, 0.2299, 0.25], ["Ta", "2f", 0.5, 0.6842, 0.25], ["O", "4g", 0.2553, 0.0927, 0.6141], ["O", "4g", 0.2775, 0.4361, 0.9998]], "relaxed_in": "r²SCAN", "starting_structure": "a calculated one from the Open Quantum Materials Database"}, "ground_state": {"method": "r²SCAN", "program": "dft", "energy_above_hull_meV_per_atom": 5}, "notes_on_the_results": {"notes": ["By their coarse meshes of k-points, the list's energies can be several meV off.", "The crystal lies 5 meV per atom above another structure of this formula, one built by analogy with a form of CeTaO₄, in space group P2_1/c.", "Spins are opposed in all of the Pu–Pu pairs at 3.73 Å and in all at 4.06 Å. The spins form alternating (001) layers, 2.7 Å apart.", "This is the lowest state found from 12 collinear starts. The list's distances and energies, per Pu, are from rougher runs with fewer k-points, on the structure relaxed from parallel spins. With the full k-points, and relaxed only where that promised a gain, this state lies 8.1 meV per Pu below parallel spins. Relaxing this order promised next to no gain, so its structure is the one to which the parallel start relaxed. The list leaves out further states, from −4.7 up."]}}